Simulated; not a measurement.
{"formula": "La4MgNi2", "space_group": "Cc", "property": "Bader charges", "method": {"name": "r²SCAN, with Bader's analysis of the density", "program": "our DFT code", "known_error": "In our tests on over 100 crystals, our DFT code's and VASP's mean charges of an element differed by 0.01 e in the median, and by about 0.3 e at most, in perchlorates, where our DFT code's match a calculation with all the electrons."}, "notes": ["Sites are numbered by element in the order of the structure's list, and are given only where an element's atoms differ by 0.05 e or more.", "A Bader charge is not an oxidation state: in a salt it's usually smaller, and in an alloy it also counts how the atoms share the space.", "Our own script averages the atoms' charges, and gives any maximum of the density on a bond between two like atoms of a non-metal or metalloid to those atoms.", "Electrons between the atoms, as in an electride, count as an atom's unless the density has a maximum there."], "values": {"mean_charges_e": {"La": 0.84, "Mg": 0.16, "Ni": -1.76}, "charges_of_unlike_sites_e": {"La1": 0.94, "La2": 0.91, "La3": 0.72, "La4": 0.79, "Ni1": -1.71, "Ni2": -1.82}, "mean_basin_volumes_Å3": {"La": 28.5, "Mg": 21.7, "Ni": 28.5}}, "structure": {"cell": {"a": 8.529, "b": 16.187, "c": 7, "beta": 127.05}, "sites": [["La", "4a", 0, 0.0197, 0], ["La", "4a", 0.0012, 0.4199, 0.6602], ["La", "4a", 0.2806, 0.2879, 0.2365], ["La", "4a", 0.4337, 0.2865, 0.867], ["Mg", "4a", 0.3627, 0.1134, 0.5798], ["Ni", "4a", 0.129, 0.1555, 0.8119], ["Ni", "4a", 0.2119, 0.4113, 0.4981]], "relaxed_in": "r²SCAN", "starting_structure": "a calculated one from the Alexandria database"}, "ground_state": {"method": "r²SCAN", "program": "our DFT code", "energy_above_hull_meV_per_atom": 71, "magnetic_order": "none"}, "run_times": {"this_property": ["Our DFT code, r²SCAN single point with Bader charges (14 atoms, 245 k-points): 43 s on 16 vCPUs (Intel Xeon)."]}}